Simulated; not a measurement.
{"formula": "YTaO4", "space_group": "I4_1/a", "property": "point defect", "of": {"defect": "W on Ta's site"}, "method": {"name": "DD-RSH-CAM supercell at one k-point, with the atoms held where r²SCAN left them after a search in PBEsol, and corrected for its size", "program": "VASP 6.6.1, with our DFT code for the band gap and the permittivities, and pydefect 0.10.1 for the correction", "known_error": "Seventeen donors' levels were 0.19 eV from measured ones on average, but the six deeper than 0.1 eV were 0.4 off and the worst 1.7."}, "notes": ["Charges from +1 to −1 were calculated, in a supercell of 60 atoms whose images lie 9.9 Å apart. There, at one mean-value k-point, away from Γ, VASP relaxed twelve defect structures with PBEsol, and then, with r²SCAN, the best at each charge that the defect held. A relaxation stops, often at its first step in the second functional, once it is predicted to gain under 4 meV more in the first or 8 meV in the second, and that gain is counted. One that runs out of steps may have up to 50 meV left. The size correction (after Kumagai and Oba) uses a static permittivity of 15 to 21 by axis.", "Where W has a partly filled d or f shell, its levels are less sure, since its structures and spins come from semilocal functionals, and a hybrid too can misplace such a shell.", "Each charge's spin was chosen at a k-point that splits degenerate levels, and in PBEsol unless another came close there, so a higher one may be the true one. Only the nearest neighbours are listed, so longer bonds may be left out.", "Spin–orbit coupling is left out, though it is strong in the 5d shell of W, so any level or spin that involves that shell is less sure.", "The remaining notes are on the crystal's structure and ground state.", "In a wide-gap oxide of Ti, V, Nb, Ta, Mo or W, the gap in r²SCAN is typically 0 to 15% below the measured edge of absorption, by our tests."], "caution": "The crystal's structure or ground state is in some doubt; see the notes after the results.", "values": {"host_band_gap_eV": 7.36, "stable_charges": [1, 0, -1], "transition_levels": [{"charges": "+1/0", "above_valence_band_eV": 4.53, "below_conduction_band_eV": 2.83}, {"charges": "0/-1", "above_valence_band_eV": 5.25, "below_conduction_band_eV": 2.12}]}, "structure": {"origin_choice": 2, "cell": {"a": 5.198, "c": 10.96}, "sites": [["Y", "4a", 0, 0.25, 0.125], ["Ta", "4b", 0, 0.25, 0.625], ["O", "16f", 0.1793, 0.0015, 0.7156]], "relaxed_in": "r²SCAN", "starting_structure": "a guess, made by putting other elements into another crystal's structure, and relaxing or resizing it with learned potentials"}, "ground_state": {"method": "r²SCAN", "program": "our DFT code", "energy_above_hull_meV_per_atom": 15, "magnetic_order": "none"}, "notes_on_the_results": {"notes": ["VASP then ran DD-RSH-CAM on three of the defect's structures and on the perfect cell, with the atoms held. Those are the states that were stable in r²SCAN or might become so, with any other spin that lay lowest in PBEsol but that neither of the two could hold, and the hybrid hasn't tested any other charge. The valence-band top is the perfect cell's highest level, moved by r²SCAN's step from its k-point to the true top, and the gap of 7.4 eV is DD-RSH-CAM's by our DFT code. These values leave out spin–orbit coupling, which narrows the ground state's gap by 0.02 eV. DD-RSH-CAM's share of exact exchange falls from 100% at short range to 24% at long range, which is the inverse of the crystal's electronic permittivity, and is half way between at 0.3 Å. Where a band edge is made of d levels whose shell isn't full, DD-RSH-CAM's gap can be far too wide: by 1 to 3 eV in the monoxides from MnO to NiO (Liu et al., 2020, J. Phys.: Condens. Matter 32, 015502). In our tests it is 0.7 eV too wide in TiO₂, whose shell is empty, and in LiCoO₂, whose cobalt has no moment, it is 6.5 eV where HSE06 gives 4.2.", "As the Fermi level rises through the gap, the defect's charge goes from +1 to 0, then −1. (+1/0) lies 4.53 eV above the valence-band top and 2.83 eV below the conduction-band bottom. (0/−1) lies 5.25 eV above the valence-band top and 2.12 eV below the conduction-band bottom.", "Counting from the valence-band top, the study from r²SCAN's energies, in HSE06's gap of 6.1 eV, has (+1/0) at 4.12 eV; (0/−1) at 4.75 eV. That puts (+1/0) 1.94 eV and (0/−1) 1.30 eV below HSE06's conduction-band bottom.", "At a charge of +1, it has 4 O at 1.80 Å, where Ta had 4 O at 1.88 Å. At a charge of 0, with one unpaired electron and 87% of the atoms' spin on one W, it has 4 O at 1.86 Å, where Ta had 4 O at 1.88 Å. At a charge of −1, with two unpaired electrons and 88% of the atoms' spin on one W, it has 4 O at 1.96 Å, where Ta had 4 O at 1.88 Å.", "The remaining notes are on the crystal's structure and ground state.", "The crystal lies 15 meV per atom above another structure of this formula, a measured one (COD 1535553) in space group P2/c."]}, "run_times": {"this_property": ["Our DFT code, r²SCAN DFPT permittivity and Born charges with their ground state (12 atoms, 75 k-points, further k-points of its own for the field's response): 12 s on 16 vCPUs (AMD EPYC).", "Our DFT code, RPA@r²SCAN dielectric matrix at one q-point with its ground state (12 atoms, 9 k-points, 1,329 empty bands, 150 eV screening cutoff): 26 s on 16 vCPUs (Intel Xeon).", "Our DFT code, DD-RSH-CAM single point (12 atoms, 32 k-points): 16 s on 16 vCPUs (Intel Xeon).", "Our DFT code, DD-RSH-CAM's screened stand-in single point with band energies (12 atoms, 32 k-points, bands at 4 k-points): 35 s on 16 vCPUs (Intel Xeon).", "Our DFT code, r²SCAN single point (12 atoms, 75 k-points): 7 s on 4 vCPUs (Intel Xeon).", "Our DFT code, HSE06 single point with band energies (12 atoms, 32 k-points, bands at 4 k-points): 28 s on 16 vCPUs (Intel Xeon).", "Our DFT code, r²SCAN single point with band energies (12 atoms, 128 k-points, bands at 4 k-points): 9 s on 4 vCPUs (Intel Xeon).", "Our DFT code, r²SCAN DFPT Γ-point phonons, permittivity and Born charges with their ground state (12 atoms, 75 k-points, further k-points of its own for the field's response): 15 s on 16 vCPUs (AMD EPYC).", "pydefect, finite-size charge corrections, 13 runs: 2 to 6 s each on 4 vCPUs, summing to 39 s.", "Its runs, timed or not, include those on the perfect crystal, and the semilocal search for the defect's structures."]}}